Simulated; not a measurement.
{"formula": "Ag2Ta2(P2O7)3", "space_group": "P6_3/m", "property": "refractive index and optical absorption", "method": {"name": "r²SCAN by independent particles, moved to HSE06's gap, without excitons, local fields, phonons or spin–orbit coupling", "program": "dft", "known_error": "In our tests on 54 crystals with direct gaps over 1.2 eV, it missed the refractive index measured below the gap by 3% on average, while Abbe numbers were about a quarter too high, and absorption near the edge was often only half the measured."}, "notes": ["The onsets share the error of HSE06's gap. In our tests on 25 oxides of early transition metals to which it gave 2 to 4 eV, HSE06 missed the measured gap, mostly an edge of absorption, by 0.4 eV on average, and was usually too wide.", "The remaining notes are on the crystal's structure and ground state.", "r²SCAN puts Cu's and Ag's filled d levels too high, so such a compound's gap is typically 0.8 to 1.5 eV too narrow, and can close.", "With spin–orbit coupling a gap in r²SCAN is usually too narrow, so it needn't be nearer the real one than the gap without."], "caution": "Some of these results are doubtful; see the notes after them.", "values": {"refractive_index_at_long_wavelengths": 1.69, "electronic_permittivity": 2.87, "refractive_index_at_589_nm": 1.73, "refractive_index_at_589_nm_by_polarisation": {"across c": 1.74, "along c": 1.7}, "birefringence_at_long_wavelengths": 0.035, "birefringence_at_589_nm": 0.042, "abbe_number": 26, "onset_of_direct_absorption_at_1_per_μm_eV": 3.58, "onset_above_band_gap_eV": 0.15, "onset_of_direct_absorption_at_10_per_μm_eV": 3.69, "direct_absorption_at_589_nm_per_μm": 0, "efficiency_of_an_ideal_solar_cell_0.5_μm_thick_by_direct_absorption_percent": 1.0}, "structure": {"cell": {"a": 9.068, "c": 12.821}, "sites": [["Ag", "2a", 0, 0, 0.25], ["Ag", "2b", 0, 0, 0], ["Ta", "4f", "1/3", "2/3", 0.02], ["P", "12i", 0.0192, 0.365, 0.635], ["O", "6h", 0.4426, 0.398, 0.25], ["O", "12i", 0.059, 0.2266, 0.6276], ["O", "12i", 0.1376, 0.523, 0.5698], ["O", "12i", 0.1672, 0.688, 0.1075]], "relaxed_in": "r²SCAN", "starting_structure": "a guess, made by putting other elements into another crystal's structure, and relaxing or resizing it with learned potentials"}, "ground_state": {"method": "r²SCAN", "program": "dft", "energy_above_hull_meV_per_atom": 0, "magnetic_order": "none"}, "notes_on_the_results": {"notes": ["Every transition is moved up by 1.30 eV, which makes the least direct gap 3.44 eV, as in HSE06. That is also its band gap.", "The transition across r²SCAN's least direct gap, at Γ, is forbidden or nearly so: its Kane energy 2|p|²/m is under 0.01 eV. The first transition at that point whose mean Kane energy is 1 eV or more lies 2.69 eV higher.", "The polarisations' onsets lie close together: their spread, from where one reaches 1 per μm to where all do, is 0.01 eV.", "Up to 10 eV, the mean ε₂, smoothed by 0.1 eV, has peaks of 0.99 at 3.8 eV, 2.5 at 6.4 eV, 2.1 at 7.1 eV and 2.3 at 8.0 eV.", "Spin–orbit coupling, which is left out, narrows the least direct gap by 0.20 eV, and may move the onsets by as much.", "The remaining notes are on the crystal's structure and ground state.", "The ground state's band edges weren't searched for again with spin–orbit coupling, so its gap with that may be too wide."]}, "run_times": {"this_property": ["HSE06 single point with band energies (62 atoms, 2×2×2 k-mesh, bands at 3 k-points): 48 s on 32 vCPUs (AMD EPYC).", "r²SCAN single point with independent-particle optics (62 atoms, 3×3×3 k-mesh, 431 bands, k·p interpolation between the k-points): 52 s on 16 vCPUs (AMD EPYC).", "r²SCAN single point with independent-particle optics (62 atoms, 3×3×3 k-mesh, 1 k-point for the optics, 109 empty bands): 29 s on 16 vCPUs (AMD EPYC).", "Together these used 47 vCPU-minutes."]}}